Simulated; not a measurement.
{"material": "amorphous Si₅₈Al₂₄Zr₁₈ oxynitride with 43% N", "family": "silicate glasses and oxynitrides", "design": {"base": "Si", "second": "Zr", "second_percent": 18, "third": "Al", "third_percent": 24, "fourth": null, "fourth_percent": 0, "nitrogen": 43}, "nominal_atomic_percent": {"Al": 9.42, "N": 26.12, "O": 34.62, "Si": 22.77, "Zr": 7.07}, "method": "One cell of this glass, which learned potentials quenched from the melt and DFT then relaxed. One cell's values scatter about the glass's. Springs kept the hot anions from pairing. So fast a quench leaves more disorder than a real glass has, and the composition may really crystallise or unmix. VASP then calculated the cells in r²SCAN+rVV10 at one k-point, without spin. A cell counts as relaxed if no force is over 0.15 eV/Å. A learned potential proposes how the ions follow a strain or a field, and directions in which it slides are pinned. That can leave one cell's modulus a fifth too high. The moduli are Voigt's averages, an upper bound. Neighbours are counted within 1.32 times the cation's usual distance to its three nearest anions, and their means are over the cations. The mean bond length averages each kind of bond's median. The formation energy is from the elements' crystals and molecules, whose runs had their own cutoff and k-meshes, with no correction. The electrons' responses are plain r²SCAN's. The spectrum is of independent electrons on a finer mesh, with the empty bands raised by HSE06's shift. Tauc's line is fitted where α is 30,000 to 200,000 per cm, and no gap is given where it ends well below the cells' lowest transitions. The index is at 633 nm, from ε∞ in a finite field, with that spectrum's dispersion.", "check_against_measurements": {"summary": "Against measurements on dense films and bulk glasses of oxides and oxynitrides, this method's mean error, and its root-mean-square error in a change, were: density 1% low and 5% (45 cases); Young's modulus 18% low and 21% (29 cases); index 1% high and 3% (34 cases); dielectric constant κ 3% low and 37% (76 cases); Tauc gap 13% low and 23% (31 cases, and 1 with no value). Over amorphous materials of all sorts, they were 1% high and 2% for 50 bond lengths, and 1% high and 13% for 53 coordination numbers. No formation energy or thermal conductivity was compared.", "properties": {"density": {"bar": "met", "least_change_taken_as_resolved": "12%"}, "Young's modulus": {"bar": "missed, with an error in a change of 21% (23% among films), against a bar of 11% and 64% for predicting no change", "least_change_taken_as_resolved": "26%"}, "refractive index": {"bar": "missed, with an error in a change of 4.1% among films, against a bar of 3.5% and 19% for predicting no change", "least_change_taken_as_resolved": "7%"}, "dielectric constant κ": {"bar": "missed, with an error in a change of 37% (45% among films), against a bar of 15% and 90% for predicting no change", "least_change_taken_as_resolved": "57%"}, "Tauc gap": {"bar": "missed, with an error in a change of 23%, against a bar of 9% and 39% for predicting no change", "least_change_taken_as_resolved": "26%"}, "mean bond length": {"bar": "missed, with an error in a change of 2.7% among films, against a bar of 2% and 22% for predicting no change", "least_change_taken_as_resolved": "4%"}, "mean coordination number": {"bar": "missed, with an error in a change of 13% (15% among films), against a bar of 10% and 69% for predicting no change", "least_change_taken_as_resolved": "17%"}}}, "atoms_in_the_cell": {"Al": 10, "N": 26, "O": 34, "Si": 22, "Zr": 7}, "density_g_per_cm3": 3.375, "youngs_modulus_gpa": 145.04, "mean_coordination": 4.359, "mean_bond_length_angstrom": 1.831, "formation_energy_ev_per_atom": -2.27, "bulk_modulus_gpa": 87.983, "shear_modulus_gpa": 59.188, "failures": [], "structure_from_the_learned_potential": {"cubic_cell_side_angstrom": 10.623, "positions_angstrom": {"Al": [[4.403, 2.263, 5.304], [10.355, 4.411, 8.828], [10.352, 5.277, 2.971], [6.376, 6.354, 4.261], [5.933, 3.178, 7.88], [3.697, 5.086, 6.431], [4.018, 7.228, 0.518], [0.888, 3.834, 0.897], [10.179, 1.597, 9.387], [6.144, 1.383, 2.795]], "N": [[8.958, 8.434, 5.891], [9.339, 5.059, 7.435], [6.208, 1.69, 4.802], [1.329, 9.864, 2.246], [10.076, 3.22, 10.39], [5.875, 1.421, 8.69], [1.94, 8.977, 9.013], [10.354, 6.411, 4.496], [6.952, 9.583, 9.902], [7.495, 2.959, 6.978], [4.081, 0.463, 5.415], [6.136, 10.161, 3.344], [4.75, 7.8, 9.471], [7.149, 7.622, 7.874], [3.086, 0.621, 7.965], [4.979, 7.599, 4.168], [2.387, 5.358, 5.185], [0.544, 5.575, 1.382], [4.756, 6.642, 6.682], [7.966, 10.408, 7.483], [0.668, 0.277, 9.97], [6.038, 9.257, 5.99], [6.113, 4.976, 8.528], [8.434, 3.699, 4.828], [0.079, 8.229, 0.43], [3.494, 0.556, 10.443]], "O": [[6.812, 0.98, 1.125], [3.655, 9.68, 3.003], [9.23, 10.295, 1.338], [5.539, 8.316, 1.518], [8.843, 1.022, 5.146], [7.054, 6.776, 10.375], [1.17, 7.152, 6.722], [10.211, 1.52, 7.668], [4.648, 3.55, 6.522], [3.001, 2.819, 4.48], [3.244, 4.681, 2.731], [1.217, 3.528, 8.356], [6.299, 4.836, 3.423], [0.772, 3.937, 3.452], [1.915, 7.964, 4.272], [1.326, 10.394, 6.073], [8.385, 1.314, 9.707], [9.728, 8.641, 3.129], [7.808, 7.137, 3.737], [7.452, 2.615, 2.644], [3.432, 8.808, 6.522], [3.096, 5.248, 8.107], [8.822, 4.609, 2.3], [6.806, 3.979, 0.216], [1.983, 2.523, 1.553], [3.005, 7.554, 1.914], [4.84, 5.523, 0.474], [7.058, 5.658, 6.004], [3.944, 2.959, 9.084], [2.407, 4.209, 10.541], [9.967, 8.844, 8.457], [0.125, 6.123, 9.331], [4.551, 1.982, 2.199], [2.407, 6.768, 10.271]], "Si": [[1.319, 6.694, 5.131], [2.258, 10.593, 9.339], [10.42, 9.28, 1.798], [2.273, 4.156, 3.989], [5.686, 0.015, 5.009], [4.251, 1.286, 9.051], [5.093, 8.83, 2.99], [0.807, 6.662, 0.17], [7.761, 2.187, 5.466], [0.369, 9.204, 9.658], [6.242, 5.368, 10.178], [7.522, 8.96, 6.777], [9.202, 7.684, 4.335], [7.245, 0.367, 8.883], [7.729, 4.066, 3.357], [8.231, 4.384, 6.389], [2.892, 10.44, 6.442], [6.44, 8.041, 9.433], [4.756, 8.106, 5.786], [2.619, 3.952, 8.956], [6.265, 6.216, 7.383], [2.341, 8.638, 2.874]], "Zr": [[3.943, 3.749, 1.292], [8.166, 2.676, 0.673], [7.299, 9.73, 1.288], [9.885, 7.078, 7.408], [2.757, 0.739, 1.728], [9.931, 0.046, 6.512], [3.091, 7.43, 8.359]]}}, "structure_relaxed_by_dft": {"cubic_cell_side_angstrom": 10.619, "positions_angstrom": {"Al": [[4.402, 2.261, 5.294], [10.351, 4.409, 8.82], [10.347, 5.279, 2.959], [6.364, 6.337, 4.255], [5.929, 3.174, 7.888], [3.694, 5.078, 6.424], [4.026, 7.223, 0.52], [0.892, 3.838, 0.905], [10.176, 1.6, 9.386], [6.146, 1.379, 2.791]], "N": [[8.95, 8.43, 5.885], [9.332, 5.07, 7.434], [6.206, 1.686, 4.794], [1.329, 9.861, 2.259], [10.08, 3.226, 10.386], [5.883, 1.427, 8.715], [1.932, 8.98, 9.001], [10.35, 6.412, 4.485], [6.962, 9.582, 9.913], [7.491, 2.957, 6.978], [4.078, 0.462, 5.408], [6.132, 10.145, 3.342], [4.754, 7.794, 9.467], [7.155, 7.617, 7.879], [3.097, 0.619, 7.963], [4.977, 7.586, 4.171], [2.374, 5.348, 5.187], [0.556, 5.584, 1.382], [4.747, 6.64, 6.689], [7.961, 10.406, 7.482], [0.674, 0.285, 9.973], [6.03, 9.255, 5.991], [6.112, 4.973, 8.534], [8.428, 3.704, 4.824], [0.068, 8.236, 0.426], [3.49, 0.557, 10.444]], "O": [[6.821, 0.972, 1.13], [3.662, 9.67, 3.0], [9.238, 10.321, 1.335], [5.536, 8.292, 1.511], [8.841, 1.023, 5.129], [7.057, 6.768, 10.382], [1.161, 7.147, 6.72], [10.201, 1.531, 7.664], [4.654, 3.549, 6.512], [2.994, 2.811, 4.475], [3.234, 4.685, 2.729], [1.215, 3.521, 8.349], [6.296, 4.823, 3.407], [0.762, 3.929, 3.436], [1.921, 7.962, 4.278], [1.329, 10.39, 6.065], [8.39, 1.318, 9.705], [9.706, 8.641, 3.112], [7.801, 7.12, 3.744], [7.452, 2.606, 2.647], [3.432, 8.808, 6.529], [3.091, 5.245, 8.095], [8.823, 4.6, 2.283], [6.785, 3.965, 0.232], [1.996, 2.532, 1.549], [3.002, 7.554, 1.906], [4.832, 5.526, 0.475], [7.046, 5.654, 6.006], [3.948, 2.964, 9.07], [2.41, 4.217, 10.536], [9.96, 8.849, 8.446], [0.125, 6.125, 9.322], [4.552, 1.973, 2.196], [2.407, 6.775, 10.258]], "Si": [[1.316, 6.69, 5.128], [2.261, 10.592, 9.334], [10.42, 9.29, 1.793], [2.261, 4.148, 3.986], [5.682, 0.012, 5.002], [4.256, 1.285, 9.057], [5.095, 8.807, 2.987], [0.806, 6.67, 0.167], [7.758, 2.187, 5.464], [0.364, 9.213, 9.651], [6.236, 5.361, 10.183], [7.517, 8.959, 6.775], [9.194, 7.686, 4.33], [7.252, 0.367, 8.889], [7.733, 4.06, 3.35], [8.224, 4.38, 6.389], [2.896, 10.441, 6.439], [6.442, 8.04, 9.441], [4.752, 8.099, 5.787], [2.617, 3.952, 8.951], [6.259, 6.216, 7.392], [2.342, 8.637, 2.876]], "Zr": [[3.95, 3.748, 1.292], [8.177, 2.676, 0.683], [7.309, 9.722, 1.301], [9.878, 7.083, 7.412], [2.762, 0.745, 1.744], [9.935, 0.061, 6.501], [3.092, 7.43, 8.363]]}}, "run_times": ["melt and quench on the learned potential PET-MAD-S 1.6 (with VASP's single points, to correct its pressure), 6 runs (97 to 102 atoms): 12,302 to 13,001 s each on 4 vCPUs (AMD EPYC).", "r²SCAN+rVV10 relaxation in VASP, 6 runs (97 to 102 atoms): 250 to 347 s each on 16 vCPUs (AMD EPYC, Intel Xeon).", "r²SCAN response to a field in VASP, 4 runs (97 to 102 atoms): 670 to 1,845 s each on 16 vCPUs (AMD EPYC, Intel Xeon).", "r²SCAN+rVV10 force constants in VASP, 4 runs (97 to 102 atoms): 378 to 733 s each on 16 vCPUs (AMD EPYC).", "r²SCAN+rVV10 elastic constants in VASP, 6 runs (97 to 102 atoms): 517 to 846 s each on 16 vCPUs (AMD EPYC, Intel Xeon).", "HSE06 levels in VASP, 4 runs (97 to 102 atoms): 104 to 169 s each on 16 vCPUs (AMD EPYC, Intel Xeon).", "r²SCAN optical spectrum in VASP, 4 runs (97 to 102 atoms): 425 to 756 s each on 16 vCPUs (AMD EPYC, Intel Xeon)."]}